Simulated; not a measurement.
{"formula": "Sc5Se5S2", "space_group": "C2/m", "property": "Bader charges", "method": {"name": "r²SCAN, with Bader's analysis of the density", "program": "our DFT code", "known_error": "In our tests on over 100 crystals, our DFT code's and VASP's mean charges of an element differed by 0.01 e in the median, and by about 0.3 e at most, in perchlorates, where our DFT code's match a calculation with all the electrons."}, "notes": ["A Bader charge is not an oxidation state: in a salt it's usually smaller, and in an alloy it also counts how the atoms share the space.", "Our own script averages the atoms' charges, and gives any maximum of the density on a bond between two like atoms of a non-metal or metalloid to those atoms.", "Electrons between the atoms, as in an electride, count as an atom's unless the density has a maximum there."], "values": {"mean_charges_e": {"Sc": 1.79, "Se": -1.27, "S": -1.3}, "mean_basin_volumes_Å3": {"Sc": 10.9, "Se": 29.4, "S": 27.3}}, "structure": {"cell": {"a": 12.494, "b": 3.724, "c": 11.385, "beta": 104.89}, "sites": [["Sc", "2a", 0, 0, 0], ["Sc", "4i", 0.1099, 0, 0.4147], ["Sc", "4i", 0.3104, 0, 0.1885], ["Se", "2d", 0, 0.5, 0.5], ["Se", "4i", 0.2559, 0, 0.6455], ["Se", "4i", 0.3401, 0, 0.9484], ["S", "4i", 0.0388, 0, 0.7888]], "relaxed_in": "r²SCAN", "starting_structure": "a calculated one from the Alexandria database"}, "ground_state": {"method": "r²SCAN", "program": "our DFT code", "energy_above_hull_meV_per_atom": 74, "magnetic_order": "none"}, "run_times": {"this_property": ["Our DFT code, r²SCAN single point with Bader charges (12 atoms, 400 k-points): 18 s on 16 vCPUs (AMD EPYC)."]}}